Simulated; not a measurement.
{"material": "Cmcm HfGe₂(010) on Pa-3 CuS₂(100)", "family": "joints between two conductors", "design": {"substrate": "CuS2", "film": "HfGe2", "fit": 1}, "method": "One abrupt interface between two stoichiometric slabs in vacuum, at 0 K, with the film strained to the substrate. Indices are on the axes of each space group's standard setting. Each crystal was relaxed beforehand in r²SCAN+rVV10 in VASP. The learned potential PET-MAD ranked its faces and endings, and with D3 chose the arrangement, and but for magnetic metals and some other magnets set the film's thinning and inner displacements and each slab's far face, which DFT holds as they are. r²SCAN+rVV10 in our DFT code (PAW, 480 eV, dipole correction) relaxed up to 6 Å on each side of the interface, and the same atoms of each slab alone, for up to three pairs of endings. The values are those of the pair with the highest work of separation less the cost of its two cuts, which is the potential's less what the bare slabs gain in DFT.", "check_against_measurements": {"summary": "The works were compared with published values for 30 pairs. The 6 pairs of solid elements, whose values rest on estimated surface energies, were 0.27 J/m² off (root mean square), but the 24 of a metal on a carbide, nitride or boride, mostly measured as liquid drops and then raised by 28% (the median by which the solid metals' calculated surface energies exceed their liquids' measured surface tensions), were 1.3 J/m² too high on average, and their differences hardly beat predicting none (1.15 against 1.26 J/m²). The work functions of 41 faces, nearly all of elements, were 0.31 eV off, and 0.11 eV too low on average. Works between other compounds, and the distance, are unchecked. About a fifth of the library was added after this comparison: most of its magnets, ordered alloys and semimetals, every crystal of over 24 atoms, and those with Pr, Nd or a noble gas.", "properties": {"work of separation": {"bar": "missed, with an error in a change of 1.18 J/m², against a bar of 0.45 and 1.44 for predicting no change", "least_change_taken_as_resolved": "1.45 J/m²"}, "contact potential": {"bar": "missed, with an error in a change of 0.41 eV, against a bar of 0.30 and 0.82 for predicting no change", "least_change_taken_as_resolved": "0.45 eV"}}}, "warnings": ["Nothing tests whether the two crystals would react, or whether this interface could be grown. Other faces, endings or oxygen contents can give very different values."], "caution": "Some of these results are doubtful; see the notes after them.", "substrate": {"formula": "CuS2", "space_group": "Pa-3", "lattice_lengths_A": [5.761, 5.761, 5.761], "face": "(100)", "cells_in_the_ending": 1, "outer_planes_before_relaxing": "S₂, Cu₂ at 0.6 Å, S₂ at 1.2 Å, S₂ at 2.9 Å", "bare_work_function_eV": 5.31}, "film": {"formula": "HfGe2", "space_group": "Cmcm", "lattice_lengths_A": [3.78, 14.938, 3.733], "face": "(010)", "cells_in_the_ending": 1, "outer_planes_before_relaxing": "Hf, Ge at 0.7 Å, Ge at 2.5 Å", "note": "The lattice lengths are the unstrained crystal's, and the bare levels the strained film's.", "bare_work_function_eV": 4.48}, "fit": "5 cells of HfGe₂(010) on 2 of CuS₂(100), with [201] along [011], in 66.4 Å² and 108 atoms; the film is strained by −2.4% and −3.6% in the plane and +3.0% along its normal", "values": {"work_of_separation_J_per_m2": 2.25, "shortest_distance_across_A": 2.41, "contact_potential_eV": -0.83}, "standard_errors": {}, "definitions": {"work_of_separation_J_per_m2": "The energy to part the interface into two relaxed slabs, with the film still strained.", "shortest_distance_across_A": "The shortest distance between an atom of the substrate and one of the film.", "contact_potential_eV": "The film's work function less the substrate's, on the bare faces that join."}, "search": ["the learned potential PET-MAD, with D3's dispersion, relaxed 30 placings of 2 pairs of endings, and has a work of separation of 2.27 J/m² for this one", "CuS₂ ends, before relaxing and in one cell of its face, in S₂, Cu₂ at 0.6 Å, S₂ at 1.2 Å, S₂ at 2.9 Å", "HfGe₂ ends, before relaxing and in one cell of its face, in Hf, Ge at 0.7 Å, Ge at 2.5 Å"], "other_endings": [], "bonding": "shortest distance across 2.41 Å (Hf–S, the film's atom first); contacts within 1.17 times their covalent radii and 0.7 Å of both atoms' shortest: Hf–S 19.6 per nm² at 2.41–3.04 Å, Hf–Cu 3.0 per nm² at 2.91–3.17 Å", "structure": {"cell_A": [[5.761, 5.761, 0.0], [-5.761, 5.761, 0.0], [0.0, 0.0, 38.4]], "symbols": "S S Cu Cu S S S S Cu Cu S S S S Cu Cu S S S S Cu Cu S S S S Cu Cu S S S S Cu Cu S S S S Cu Cu S S S S Cu Cu S S Ge Ge Hf Ge Ge Hf Ge Ge Hf Ge Ge Hf Ge Ge Hf Ge Ge Hf Ge Ge Hf Ge Ge Hf Ge Ge Hf Ge Ge Hf Ge Ge Hf Ge Ge Hf Ge Ge Hf Ge Ge Hf Ge Ge Hf Ge Ge Hf Ge Ge Hf Ge Ge Hf Ge Ge Hf Ge Ge Hf", "substrate_atoms": 48, "positions_from_the_learned_potential_A": [[3.49, 3.61, 6.57], [-0.62, 6.49, 6.56], [-0.11, 2.95, 7.36], [-2.78, 5.83, 7.36], [2.28, 2.37, 7.63], [0.6, 5.25, 7.63], [3.48, 5.16, 9.54], [-0.6, 8.03, 9.54], [-5.74, 5.76, 10.04], [2.85, 2.88, 10.04], [-3.47, 6.35, 10.66], [0.59, 3.47, 10.66], [3.45, 3.52, 12.45], [-0.59, 6.3, 12.35], [0.08, 2.85, 12.88], [-2.88, 5.74, 12.82], [2.27, 2.28, 13.59], [0.6, 5.09, 13.51], [3.65, 4.4, 16.81], [-0.5, 8.03, 15.14], [-5.27, 5.38, 15.73], [-2.63, 8.32, 15.66], [-3.49, 6.44, 16.59], [0.26, 3.2, 16.68], [-2.27, 3.61, 6.57], [-0.62, 0.73, 6.56], [-0.11, 8.71, 7.36], [2.98, 5.83, 7.36], [2.28, 8.13, 7.63], [-5.17, 5.25, 7.63], [-2.28, 5.16, 9.54], [-0.6, 2.27, 9.54], [0.02, 5.76, 10.04], [2.85, 8.64, 10.04], [2.29, 6.35, 10.66], [0.59, 9.23, 10.66], [-2.16, 3.45, 12.8], [-0.57, 0.61, 12.55], [0.03, 8.61, 12.93], [2.86, 5.76, 12.85], [2.41, 7.85, 13.77], [-5.06, 5.1, 13.55], [-1.99, 4.96, 16.64], [-0.92, 1.35, 16.6], [-0.28, 5.81, 15.41], [2.67, 7.69, 16.07], [1.33, 5.95, 16.93], [0.76, 9.0, 16.61], [3.74, 4.58, 31.84], [-3.17, 8.04, 31.8], [-1.45, 8.62, 29.51], [2.0, 4.01, 29.0], [0.28, 9.19, 27.16], [3.73, 4.59, 26.37], [2.01, 4.01, 24.19], [-1.45, 8.62, 24.19], [-3.18, 8.05, 22.02], [3.75, 4.56, 21.16], [-1.48, 8.59, 19.36], [-0.39, 10.89, 18.48], [0.28, 3.43, 31.84], [-0.87, 1.13, 31.8], [0.85, 1.7, 29.51], [-1.45, 2.85, 29.0], [-3.18, 8.04, 27.16], [0.28, 3.43, 26.37], [-1.45, 2.86, 24.19], [0.86, 1.71, 24.19], [-0.88, 1.12, 22.02], [0.27, 3.41, 21.26], [0.83, 1.68, 19.48], [1.96, 4.07, 18.61], [2.59, 8.04, 31.84], [1.44, 5.74, 31.8], [3.16, 6.31, 29.51], [0.85, 7.46, 29.0], [-0.87, 1.13, 27.16], [2.58, 8.04, 26.37], [0.85, 7.47, 24.19], [3.16, 6.32, 24.19], [1.44, 5.73, 22.0], [2.58, 8.06, 21.27], [3.19, 6.37, 19.52], [-1.43, 2.9, 18.63], [-0.87, 6.89, 31.84], [-2.02, 4.58, 31.8], [-0.3, 5.16, 29.51], [-2.6, 6.31, 29.0], [1.43, 5.74, 27.16], [-0.87, 6.89, 26.37], [-2.6, 6.32, 24.19], [-0.3, 5.16, 24.19], [-2.02, 4.6, 22.02], [-0.87, 6.94, 21.25], [-0.3, 5.17, 19.58], [0.88, 7.47, 18.75], [-4.32, 5.73, 31.84], [0.28, 9.19, 31.8], [-3.76, 4.01, 29.51], [-0.3, 10.92, 29.0], [-2.03, 4.59, 27.16], [-4.33, 5.74, 26.37], [-0.3, 10.92, 24.19], [-3.75, 4.01, 24.19], [0.28, 9.21, 22.02], [-4.33, 5.74, 21.25], [-3.8, 4.01, 19.46], [-2.61, 6.26, 18.87]], "relaxed_positions_A": [[3.49, 3.61, 6.57], [-0.62, 6.49, 6.56], [-0.11, 2.95, 7.36], [-2.78, 5.83, 7.36], [2.28, 2.37, 7.63], [0.6, 5.25, 7.63], [3.48, 5.16, 9.54], [-0.6, 8.03, 9.54], [-5.74, 5.76, 10.04], [2.85, 2.88, 10.04], [-3.47, 6.35, 10.66], [0.59, 3.47, 10.66], [3.46, 3.51, 12.4], [-0.58, 6.3, 12.37], [0.1, 2.87, 12.92], [-2.86, 5.74, 12.85], [2.28, 2.29, 13.56], [0.65, 5.09, 13.51], [3.63, 4.38, 16.88], [-0.47, 8.03, 15.13], [-5.32, 5.35, 15.8], [-2.61, 8.38, 15.6], [-3.49, 6.5, 16.52], [0.21, 3.23, 16.72], [-2.27, 3.61, 6.57], [-0.62, 0.73, 6.56], [-0.11, 8.71, 7.36], [2.98, 5.83, 7.36], [2.28, 8.13, 7.63], [-5.17, 5.25, 7.63], [-2.28, 5.16, 9.54], [-0.6, 2.27, 9.54], [0.02, 5.76, 10.04], [2.85, 8.64, 10.04], [2.29, 6.35, 10.66], [0.59, 9.23, 10.66], [-2.13, 3.48, 12.9], [-0.58, 0.63, 12.64], [0.05, 8.63, 12.93], [2.89, 5.77, 12.86], [2.41, 7.86, 13.8], [-5.03, 5.11, 13.58], [-2.03, 4.97, 16.56], [-0.96, 1.34, 16.62], [-0.27, 5.79, 15.42], [2.66, 7.74, 16.13], [1.3, 5.96, 16.99], [0.75, 8.98, 16.61], [3.71, 4.59, 31.91], [-3.2, 8.04, 31.87], [-1.48, 8.62, 29.58], [1.98, 4.01, 29.08], [0.25, 9.2, 27.23], [3.71, 4.59, 26.44], [1.98, 4.02, 24.26], [-1.48, 8.62, 24.26], [-3.21, 8.04, 22.09], [3.73, 4.56, 21.25], [-1.52, 8.59, 19.42], [-0.42, 10.9, 18.56], [0.26, 3.43, 31.91], [-0.89, 1.13, 31.87], [0.83, 1.71, 29.58], [-1.48, 2.86, 29.08], [-3.2, 8.05, 27.23], [0.25, 3.44, 26.44], [-1.48, 2.86, 24.26], [0.83, 1.71, 24.26], [-0.91, 1.12, 22.09], [0.23, 3.41, 21.29], [0.83, 1.69, 19.51], [1.93, 4.09, 18.69], [2.56, 8.04, 31.91], [1.41, 5.74, 31.87], [3.13, 6.32, 29.58], [0.83, 7.47, 29.08], [-0.9, 1.13, 27.23], [2.56, 8.05, 26.44], [0.83, 7.47, 24.26], [3.13, 6.32, 24.26], [1.42, 5.74, 22.07], [2.55, 8.08, 21.3], [3.16, 6.36, 19.59], [-1.45, 2.88, 18.69], [-0.89, 6.89, 31.91], [-2.05, 4.59, 31.87], [-0.33, 5.16, 29.58], [-2.63, 6.32, 29.08], [1.4, 5.74, 27.23], [-0.9, 6.89, 26.44], [-2.63, 6.32, 24.26], [-0.32, 5.17, 24.26], [-2.05, 4.61, 22.09], [-0.9, 6.93, 21.3], [-0.34, 5.18, 19.61], [0.85, 7.49, 18.79], [-4.35, 5.74, 31.91], [0.26, 9.2, 31.87], [-3.78, 4.01, 29.58], [-0.33, 10.92, 29.08], [-2.05, 4.59, 27.23], [-4.36, 5.74, 26.44], [-0.32, 10.93, 24.26], [-3.78, 4.02, 24.26], [0.26, 9.21, 22.1], [-4.35, 5.74, 21.28], [-3.82, 4.04, 19.47], [-2.62, 6.27, 18.81]], "largest_force_eV_per_A": 0.026}, "notes_on_the_results": {"known_limit": "The crystals have begun to react or mix, which the values include, where atoms have lost at least half of their shortest bonds to their own crystal and are bonded to the other: 2 S of CuS₂ (from S to Hf).", "warnings": ["The joined cell has rearranged, moving an atom of S in CuS₂ by 1.8 Å, and another search could end elsewhere.", "Alone, the slab of HfGe₂ has rearranged, moving an atom of Ge by 1.6 Å. Its bare levels are that slab's, and the work is measured against it."]}, "run_times": ["structure search with the learned potential PET-MAD and D3 (108 atoms): 153 s on 16 vCPUs (AMD EPYC).", "r²SCAN+rVV10 relaxation of a slab in our DFT code, 3 runs (48 to 108 atoms): 24 to 164 s each on 16 vCPUs (AMD EPYC).", "r²SCAN+rVV10 single point of a slab in our DFT code, 3 runs (48 to 108 atoms): 34 to 309 s each on 16 vCPUs (AMD EPYC, Intel Xeon)."]}